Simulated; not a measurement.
{"formula": "Rb4K3LiBr8", "space_group": "R-3m", "property": "refractive index and optical absorption", "method": {"name": "r²SCAN+rVV10 by independent particles, moved to HSE06's gap, without excitons, local fields, phonons or spin–orbit coupling", "program": "dft", "known_error": "In our tests on 54 crystals with direct gaps over 1.2 eV, it missed the refractive index measured below the gap by 3% on average, while Abbe numbers were about a quarter too high, and absorption near the edge was often only half the measured."}, "notes": ["The onsets rest on HSE06's gap, which is too narrow in such halides, and leave out excitons, which lower a real edge and so take back part of that error. In our tests on five, that gap lay from 1.5 eV under the measured edge of absorption to 0.3 above it.", "The remaining notes are on the crystal's structure and ground state.", "The gap of a halide in r²SCAN+rVV10 is typically 25 to 35% too narrow, by our tests."], "caution": "Some of these results are doubtful; see the notes after them.", "values": {"refractive_index_at_long_wavelengths": 1.63, "electronic_permittivity": 2.65, "refractive_index_at_589_nm": 1.65, "birefringence_at_long_wavelengths": 0.002, "birefringence_at_589_nm": 0.002, "abbe_number": 37, "onset_of_direct_absorption_at_1_per_μm_eV": 5.45, "onset_above_band_gap_eV": 0.02, "onset_of_direct_absorption_at_10_per_μm_eV": 6.24, "direct_absorption_at_589_nm_per_μm": 0, "efficiency_of_an_ideal_solar_cell_0.5_μm_thick_by_direct_absorption_percent": 0.0}, "structure": {"cell": {"a": 9.278, "c": 22.951}, "sites": [["Rb", "3a", 0, 0, 0], ["Rb", "9e", 0.5, 0, 0], ["K", "9d", 0.5, 0, 0.5], ["Li", "3b", 0, 0, 0.5], ["Br", "6c", 0, 0, 0.2454], ["Br", "18h", 0.1569, 0.8431, 0.5743]], "relaxed_in": "r²SCAN+rVV10", "starting_structure": "a calculated one from the Alexandria database"}, "ground_state": {"method": "r²SCAN+rVV10", "program": "dft", "energy_above_hull_meV_per_atom": 40, "magnetic_order": "none"}, "notes_on_the_results": {"notes": ["Every transition is moved up by 0.64 eV, which makes the least direct gap 5.44 eV, as in HSE06. That is also its band gap. The calculated cell is nearly 4 copies of a smaller one, whose bands it folds together, so the least direct gap here may be an indirect gap of that smaller cell.", "The transition across r²SCAN+rVV10's least direct gap, at Γ in this cell's folded zone, is allowed: its Kane energy 2|p|²/m is 6.96 eV, as a mean over polarisations (6.8 across c and 7.3 along c). That is summed over the 3 transitions within about 0.03 eV of the lowest.", "The polarisations' onsets lie close together: their spread, from where one reaches 1 per μm to where all do, is 0.01 eV.", "Up to 12 eV, the mean ε₂, smoothed by 0.1 eV, has peaks of 3.9 at 7.9 eV and 4.2 at 10.6 eV.", "Spin–orbit coupling, which is left out, narrows the band gap by 0.17 eV, and may move the onsets by as much.", "The remaining notes are on the crystal's structure and ground state.", "The crystal's relaxation began in space group C2/m with 16 atoms in the primitive cell, and ended within 0.03 Å of the higher symmetry of space group R-3m."]}, "run_times": {"this_property": ["HSE06 single point (16 atoms, 2×2×2 k-mesh): 12 s on 16 vCPUs (Intel Xeon).", "r²SCAN+rVV10 single point with independent-particle optics (16 atoms, 3×3×3 k-mesh, 158 bands, k·p interpolation between the k-points): 1.9 min on 4 vCPUs (Intel Xeon).", "r²SCAN+rVV10 single point with independent-particle optics (16 atoms, 3×3×3 k-mesh, 1 k-point for the optics, 52 empty bands): 61 s on 4 vCPUs (Intel Xeon).", "Together these used 15 vCPU-minutes."]}}